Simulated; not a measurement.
{"formula": "BaCu3Mn4O12", "space_group": "Im-3", "property": "band gap", "method": {"name": "HSE06, without phonons or spin–orbit coupling", "program": "dft", "known_error": "In our tests on 44 magnetic insulators of 3d metals, HSE06 missed the measured gap, mostly an edge of absorption, by 0.7 eV on average, and was usually too wide."}, "notes": ["Whether the gap is direct is judged in the zone of the magnetic cell, which is twice as large as the crystal's primitive cell and folds its bands.", "HSE06 can hold up moments and open a false gap in a compound that is really a metal, as many with one d electron or a mixed valence are.", "The remaining notes are on the crystal's structure and ground state.", "r²SCAN binds monovalent Cu in oxides too weakly against divalent Cu and the metal, by about 0.1 eV for each Cu atom in our test against measurement. So it makes Cu₂O unstable against CuO and Cu, though the real one is stable.", "r²SCAN+U can choose the wrong magnetic order, or give one to a crystal that really has none."], "caution": "Some of these results are doubtful; see the notes after them.", "values": {"band_gap_eV": 0.18, "gap_type": "indirect", "least_direct_gap_eV": 0.63, "sizes_of_the_largest_moments_within_atomic_spheres_μB": {"Mn": 2.77, "Cu": 0.75, "O": 0.1}}, "structure": {"cell": {"a": 7.37}, "sites": [["Ba", "2a", 0, 0, 0], ["Cu", "6b", 0, 0.5, 0.5], ["Mn", "8c", 0.25, 0.25, 0.25], ["O", "24g", 0, 0.1814, 0.3153]], "relaxed_in": "r²SCAN+U (U = 1.7 eV on Mn)", "starting_structure": "a calculated one from the Alexandria database"}, "ground_state": {"method": "r²SCAN+U", "program": "dft", "energy_above_hull_meV_per_atom": 94, "band_gap_eV": 0.0, "magnetic_order": "antiferromagnetic"}, "notes_on_the_results": {"notes": ["Those differ slightly, which adds to the error of any difference between the runs, and can by itself fail a check.", "HSE06's run for the gap ends with other moments than the ground state's: the moment on one Cu goes from 0.02 to 0.68 μB.", "The remaining notes are on the crystal's structure and ground state.", "In its magnetic order, a distortion strains the crystal by up to 2.2% and shifts atoms by up to 0.04 Å, which is averaged out in the structure that is given.", "The crystal comes out as a metal with its U, which suits insulators: a U favours moments, and an order of charges or orbitals that would open a gap can be missed."]}, "run_times": {"this_property": ["HSE06 single point with band energies, 2 runs (40 atoms, 36 k-points, spin-polarised): 2.7 min (bands at 4 k-points) and 3.4 min (bands at 5 k-points) on 32 vCPUs.", "PBEsol+U single point, 2 runs (40 atoms, 8 k-points, spin-polarised): 13 to 16 s each on 4 vCPUs (Intel Xeon).", "PBEsol+U search for the lowest filling of the orbitals (40 atoms, 8 k-points, spin-polarised, light settings): 92 s on 16 vCPUs (AMD EPYC).", "HSE06 single point with band energies (40 atoms, 36 k-points, bands at 5 k-points, spin-polarised): 2.0 h on 32 vCPUs (Intel Xeon).", "Together these used 67 vCPU-hours."]}}